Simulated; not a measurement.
{"formula": "SrAg2CrF8", "space_group": "P2/m", "property": "Bader charges", "method": {"name": "r²SCAN+U (U = 1 eV on Cr), with Bader's analysis of the density", "program": "our DFT code", "known_error": "In our tests on over 100 crystals, our DFT code's and VASP's mean charges of an element differed by 0.01 e in the median, and by about 0.3 e at most, in perchlorates, where our DFT code's match a calculation with all the electrons."}, "notes": ["Sites are numbered by element in the order of the structure's list, and are given only where an element's atoms differ by 0.05 e or more.", "A Bader charge is not an oxidation state: in a salt it's usually smaller, and in an alloy it also counts how the atoms share the space.", "Our own script averages the atoms' charges, and gives any maximum of the density on a bond between two like atoms of a non-metal or metalloid to those atoms.", "Electrons between the atoms, as in an electride, count as an atom's unless the density has a maximum there.", "The remaining notes are on the crystal's structure and ground state.", "r²SCAN+U can choose the wrong magnetic order, or give one to a crystal that really has none."], "caution": "The crystal's structure or ground state is in some doubt; see the notes after the results.", "structure": {"cell": {"a": 4.473, "b": 7.099, "c": 5.353, "beta": 96.65}, "sites": [["Ag", "2i", 0, 0.2603, 0], ["Sr", "1g", 0.5, 0, 0.5], ["Cr", "1h", 0.5, 0.5, 0.5], ["F", "2m", 0.0156, 0, 0.2425], ["F", "2n", 0.1297, 0.5, 0.2826], ["F", "4o", 0.3945, 0.2987, 0.7114]], "relaxed_in": "r²SCAN+U (U = 1 eV on Cr)", "starting_structure": "a calculated one from the Alexandria database"}, "values": {"mean_charges_e": {"Ag": 1.04, "Sr": 1.74, "Cr": 2.09, "F": -0.74}, "charges_of_unlike_sites_e": {"F1": -0.74, "F2": -0.69, "F3": -0.76}, "mean_basin_volumes_Å3": {"Ag": 17.5, "Sr": 16.9, "Cr": 7.5, "F": 13.6}}, "ground_state": {"method": "r²SCAN+U", "program": "our DFT code", "energy_above_hull_meV_per_atom": 48, "magnetic_order": "ferrimagnetic", "kind_of_order_is_decided_in_this_method": false}, "notes_on_the_results": {"notes": ["The remaining notes are on the crystal's structure and ground state.", "The magnetic order is undecided, since the lowest states are too close to rank with confidence.", "The crystal comes out as a metal with its U, which suits insulators: a U favours moments, and an order of charges or orbitals that would open a gap can be missed."]}, "run_times": {"this_property": ["Our DFT code, r²SCAN+U single point with Bader charges (12 atoms, 560 k-points, spin-polarised): 66 s on 16 vCPUs (AMD EPYC)."]}}